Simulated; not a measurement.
{"series": "Selective deposition: HfCp(OMe)₃ [(cyclopentadienyl)trimethoxohafnium], after each inhibitor, on two surfaces. The first is bare Ru(0001), and the second is amorphous HfO₂ with 6.7 OH per nm²", "what_changes": "the inhibitor", "about": "These values are gathered from the members' own records, and the series may have further members that aren't given here. A pair of members is compared in the methods that have both. The methods disagree on it if two put it in opposite orders, each by more than any stated margin, and it's otherwise too close to tell if one is within that margin. Signs are counted likewise. A percentage is null where the mean size is within the margin. Agreement between methods doesn't show that they're right.", "quantities": [{"quantity": "the inhibitor's binding energy on the first clean surface less that on the second, in eV, which is negative where the first binds it more strongly", "methods_and_checks": ["Plane-wave PAW DFT, on periodic slabs. Learned potentials quenched any glass and proposed the poses and paths, and r²SCAN+rVV10 refined the lowest, so it gives the structures, bond lengths and charges. The other functionals' energies are single points on those structures, with hybrids only where the slab has a gap. A lower pose or path may exist, and only a few sorts of first reaction were searched. This method's transition states missed our check against measurements: r²SCAN+rVV10 put 18 of 19, mostly of small molecules on silicon and metals, lower against the gas than experiments do, and was off by 0.38 eV on average (76% of their mean size, or 3.7 decades in a rate at 250 °C), and rev-vdW-DF2 by 0.30 eV (59%). A second check judged r²SCAN+rVV10's mean errors by pass marks that we fixed beforehand. Its measurements are mostly of small molecules, and its desorptions mostly of weakly bound ones, near 200 K. The 55 free-energy barriers to desorption from metals were 22% off, mostly too high, which passes, but is no better than guessing one value for all (rev-vdW-DF2 was 30% off, mostly too low, and misses). Without Au and Ag r²SCAN+rVV10's error is 32%, which would miss. The 31 on bare oxides and graphite were 18% off, which passes (rev-vdW-DF2 was 29% off, and misses). The 20 prefactors of desorption were 1.5 decades off, mostly too high, which only just passes, but is no better than guessing one value for all. The 16 free-energy barriers to a first reaction on metals were 26% off, mostly too low, which misses (rev-vdW-DF2 was 26% off, mostly too low, and misses). The 14 free-energy barriers to a layer's decomposition on metals were 51% off, mostly too high, which misses, and is no better than guessing one value for all (rev-vdW-DF2 was 50% off, and misses). The worst was four times too high, in a perfect layer that left its fragments no free site, and 3 more layers gave no value. The 10 chances that a precursor reacts at a collision were 4.2 decades off, too high in 8, which misses, and is no better than guessing one value for all (rev-vdW-DF2 was 4.0 decades off, too high in 8, and misses). About half of those references are our estimates from the dose that saturates a face, whereas the calculation is for its best site. The 12 chances that H₂ or CH₄ reacts at a collision with a metal were 1.6 decades off, too high in 12, which passes (rev-vdW-DF2 was 1.0 decades off, too high in 10, and passes). The 43 full layers' densities were 27% off, which misses. On metals the outcome was right for 42 of 43 molecules that react on heating, and 18 of 27 that leave whole, which misses. Another 5 of its slowest cases hadn't ended. No rate was checked for a precursor of Mo, Ru or Hf, on a native oxide, or for any precursor on a layer. These are calculated steps on ideal slabs, and no forecast of whether or where a film grows, even where the methods agree. A rule that we built on such steps called 22 of 50 published cases of selective deposition rightly (44%), where always saying “no selectivity” gets 25."], "members": [{"member": "AcOH [acetic acid]", "r²SCAN+rVV10": 0.22, "rev-vdW-DF2": 0.22, "optB88-vdW": 0.34}, {"member": "BuSH [butanethiol]", "r²SCAN+rVV10": -0.98, "rev-vdW-DF2": -0.82, "optB88-vdW": -0.54}, {"member": "Hacac [acetylacetone (enol)]", "r²SCAN+rVV10": -0.76, "rev-vdW-DF2": -0.5, "optB88-vdW": -0.07}, {"member": "SiMe₂(NMe₂)₂ [bis(dimethylamino)dimethylsilane]", "r²SCAN+rVV10": -0.84, "rev-vdW-DF2": -0.67, "optB88-vdW": -0.39}, {"member": "SiMe₃(NMe₂) [(dimethylamino)trimethylsilane]", "r²SCAN+rVV10": -0.28, "rev-vdW-DF2": -0.22, "optB88-vdW": 0.03}, {"member": "aniline", "r²SCAN+rVV10": -2.08, "rev-vdW-DF2": -1.85, "optB88-vdW": -1.33}], "agreement": {"margin": 0.05, "all methods": {"on_each_member's_sign": {"agree": 5, "disagree": 0, "too_close_to_tell": 1}, "on_each_pair's_order": {"agree": 15, "disagree": 0}}, "rev-vdW-DF2 against r²SCAN+rVV10": {"on_each_member's_sign": {"agree": 6, "disagree": 0}, "on_each_pair's_order": {"agree": 15, "disagree": 0}, "mean_difference": 0.147, "mean_absolute_difference_as_percent_of_the_mean_size": 17.1, "mean_absolute_difference_in_changes_between_members_as_percent_of_their_mean_size": 13.3}, "optB88-vdW against r²SCAN+rVV10": {"on_each_member's_sign": {"agree": 5, "disagree": 0, "too_close_to_tell": 1}, "on_each_pair's_order": {"agree": 15, "disagree": 0}, "mean_difference": 0.46, "mean_absolute_difference_as_percent_of_the_mean_size": 53.5, "mean_absolute_difference_in_changes_between_members_as_percent_of_their_mean_size": 31.4}}}]}